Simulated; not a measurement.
{"formula": "Ba3CaTiWO9", "space_group": "P6_3mc", "property": "refractive index and optical absorption", "method": {"name": "r²SCAN by independent particles, moved to HSE06's gap, without excitons, local fields, phonons or spin–orbit coupling", "program": "dft", "known_error": "In our tests on 54 crystals with direct gaps over 1.2 eV, it missed the refractive index measured below the gap by 3% on average, while Abbe numbers were about a quarter too high, and absorption near the edge was often only half the measured."}, "notes": ["If p, d or f levels of W form a band edge, spin–orbit coupling mixes them, which can brighten a weak or forbidden transition, though not one that parity forbids, and can shrink the spread between polarisations.", "The onsets share the error of HSE06's gap. In our tests on 35 oxides of early transition metals to which it gave over 4 eV, HSE06's gap was always wider than the measured one, mostly an edge of absorption, by 1.0 eV on average.", "The remaining notes are on the crystal's structure and ground state.", "In a wide-gap oxide of Ti, V, Nb, Ta, Mo or W, the gap in r²SCAN is typically 0 to 15% below the measured edge of absorption, by our tests."], "caution": "Some of these results are doubtful; see the notes after them.", "structure": {"cell": {"a": 5.927, "c": 14.751}, "sites": [["Ba", "2a", 0, 0, 0], ["Ba", "2b", "1/3", "2/3", 0.1365], ["Ba", "2b", "1/3", "2/3", 0.8444], ["Ca", "2a", 0, 0, 0.2436], ["Ti", "2b", "1/3", "2/3", 0.5977], ["W", "2b", "1/3", "2/3", 0.4038], ["O", "6c", 0.1749, 0.8251, 0.6527], ["O", "6c", 0.1781, 0.8219, 0.3379], ["O", "6c", 0.4817, 0.5183, 0.4902]], "relaxed_in": "r²SCAN", "starting_structure": "a calculated one from the Materials Project"}, "values": {"refractive_index_at_long_wavelengths": 2.03, "electronic_permittivity": 4.11, "refractive_index_at_589_nm": 2.08, "refractive_index_at_589_nm_by_polarisation": {"across c": 2.09, "along c": 2.05}, "birefringence_at_long_wavelengths": 0.031, "birefringence_at_589_nm": 0.033, "abbe_number": 30, "onset_of_direct_absorption_at_1_per_μm_eV": 4.64, "onset_above_band_gap_eV": 0.22, "onset_of_direct_absorption_at_10_per_μm_eV": 5.05, "direct_absorption_at_589_nm_per_μm": 0, "efficiency_of_an_ideal_solar_cell_0.5_μm_thick_by_direct_absorption_percent": 0.0}, "ground_state": {"method": "r²SCAN", "program": "dft", "energy_above_hull_meV_per_atom": 20, "magnetic_order": "none"}, "notes_on_the_results": {"notes": ["Every transition is moved up by 1.02 eV, which makes the least direct gap 4.42 eV, as in HSE06. That is also its band gap.", "The transition across r²SCAN's least direct gap, at Γ, is forbidden or nearly so: its Kane energy 2|p|²/m is under 0.01 eV. The first transition at that point whose mean Kane energy is 1 eV or more lies 0.58 eV higher.", "Some polarisation reaches 1 per μm at 4.62 eV, and at 4.79 eV all of them do, a spread of 0.17 eV. By axis, it is first reached at 4.62 eV across c and 4.79 eV along c.", "Up to 11 eV, the mean ε₂, smoothed by 0.1 eV, has peaks of 4.0 at 5.6 eV, 5.0 at 6.5 eV and 5.2 at 9.2 eV.", "Spin–orbit coupling, which is left out, narrows the least direct gap by 0.07 eV, and may move the onsets by as much."]}, "run_times": {"this_property": ["HSE06 single point with band energies (30 atoms, 32 k-points, bands at 3 k-points): 1.9 min on 16 vCPUs (AMD EPYC).", "r²SCAN single point with independent-particle optics (30 atoms, 50 k-points, 274 bands, k·p interpolation between the k-points): 2.3 min on 4 vCPUs (AMD EPYC).", "r²SCAN single point with independent-particle optics (30 atoms, 50 k-points, 1 k-point for the optics, 109 empty bands): 48 s on 4 vCPUs (AMD EPYC).", "Together these used 42 vCPU-minutes."]}}